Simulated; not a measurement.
{"formula": "FeSiO3", "space_group": "Pbca", "property": "the elastic constants, and the bulk, shear and Young's moduli, in a hybrid", "method": {"name": "small strains in a hybrid, starting from the crystal as relaxed in PBE0", "program": "dft", "run_in": "PBE0", "as_run": ["The DFT code strained the relaxed crystal in PBE0. Its stresses aren't corrected for its coarse k-mesh, since we make no such correction for a magnetic insulator."], "by_quantity": ["bulk modulus: PBE0, Hill's mean"], "in_general": "The crystal is strained slightly along each independent direction, in the hybrid that relaxed it and its own magnetic order. Each cell's atoms are relaxed on a coarse k-mesh, and r²SCAN's change of stress on a fine one corrects for that, except in a magnetic or correlated insulator, or where a strain nearly closes r²SCAN's gap. The moduli are Hill's means at 0 K. The DFT code relaxes the crystal and each strained cell's atoms, and gives the stresses. Our own scripts combine them and fit the constants."}, "notes": ["The DFT code strained the relaxed crystal in PBE0. Its stresses aren't corrected for its coarse k-mesh, since we make no such correction for a magnetic insulator."], "values": {"bulk_modulus_in_GPa": 76, "shear_modulus_in_GPa": 51, "Young's_modulus_in_GPa": 125}, "structure": {"cell": {"a": 5.291, "b": 18.434, "c": 9.145}, "sites": [["Fe", "8c", 0.1146, 0.1247, 0.1529], ["Fe", "8c", 0.1154, 0.1238, 0.5065], ["Si", "8c", 0.0628, 0.7256, 0.6624], ["Si", "8c", 0.223, 0.0254, 0.8334], ["O", "8c", 0.0535, 0.6869, 0.1603], ["O", "8c", 0.0717, 0.6853, 0.5063], ["O", "8c", 0.0657, 0.551, 0.7105], ["O", "8c", 0.1721, 0.1968, 0.7371], ["O", "8c", 0.1971, 0.566, 0.9818], ["O", "8c", 0.2255, 0.5628, 0.3341]], "relaxed_in": "PBE0", "starting_structure": "a measured one from the Crystallography Open Database"}, "notes_on_the_results": {"notes": ["Elastic constants in GPa (atoms relaxed under strains of about 1%, x along a and y in the plane of a and b): C₁₁ = 131, C₁₂ = 45.8, C₁₃ = 25.0, C₂₂ = 171, C₂₃ = 70.7, C₃₃ = 122, C₄₄ = 46.9, C₅₅ = 62.2, C₆₆ = 56.8.", "A polycrystal, by Hill's mean: bulk modulus 76.0 GPa, shear modulus 50.8 GPa, Young's modulus 125 GPa, Poisson's ratio 0.23."]}, "run_times": {"this_calculation": ["PBE0 relaxation in a fixed cell for the elastic constants, 7 runs (80 atoms, 4 k-points, spin-polarised): from 3.5 min to 11 min (both of those: 6 steps) on 32 vCPUs, summing to 37 min."]}}